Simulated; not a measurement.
{"formula": "PdCuAl2", "space_group": "P4/mmm", "property": "electric field gradients and quadrupole couplings", "method": {"name": "r²SCAN", "program": "our DFT code", "known_error": "In our tests on 74 crystals, 83 quadrupole couplings of various elements lay typically 10% from the measured ones, and within 25% four times in five, though small ones can be far off."}, "notes": ["The gradients are for atoms at rest. Vzz is the tensor's principal value of largest size. A coupling is the size of eQVzz/h, for the isotope's tabulated quadrupole moment Q (Stone, IAEA, INDC(NDS)-0833, 2021).", "The gradient at Pd is what is left of large parts that cancel. In our repeats of gradients over 0.3 × 10²¹ V/m² that passed our other checks, our DFT code's and VASP's sizes differed by over a quarter at 3 of 36 sites of Pd and 12 of 55 of Pt."], "caution": "Some of these results are doubtful; see the notes after them.", "values": {"sites": {"Pd": {"Vzz_1e21_V_per_m2": 0.74, "asymmetry": 0.0, "isotope": "105Pd", "quadrupole_coupling_size_MHz": 11.8, "highest_NQR_line_MHz": 3.55}, "Cu": {"Vzz_1e21_V_per_m2": 0.3, "asymmetry": 0.0, "Vzz_axis": "along c", "isotope": "63Cu", "quadrupole_coupling_size_MHz": 1.59, "highest_NQR_line_MHz": 0.793}, "Al": {"Vzz_1e21_V_per_m2": -0.77, "asymmetry": 0.65, "isotope": "27Al", "quadrupole_coupling_size_MHz": 2.73, "highest_NQR_line_MHz": 0.766}}}, "structure": {"cell": {"a": 4.212, "c": 3.066}, "sites": [["Pd", "1a", 0, 0, 0], ["Cu", "1c", 0.5, 0.5, 0], ["Al", "2e", 0, 0.5, 0.5]], "relaxed_in": "r²SCAN", "starting_structure": "a calculated one from the Alexandria database"}, "ground_state": {"method": "r²SCAN", "program": "our DFT code", "energy_above_hull_meV_per_atom": 19, "magnetic_order": "none"}, "notes_on_the_results": {"notes": ["By Löwdin's projections, Cu's d orbitals hold 9.72 electrons, and dxy + dx²−y² − (dxz + dyz)/2 − dz² is +0.01, with z along the axis of Vzz. These counts move charge from anions to cations, so they compare only between sites with like neighbours, and to about 0.03 electron. A positive imbalance makes Vzz more positive, but uneven p orbitals, which aren't counted, often outweigh it.", "At Pd and Al, a coarser mesh of k-points may change the gradient by up to a quarter, or by 0.04 × 10²¹ V/m² where it is small."]}, "run_times": {"this_property": ["Our DFT code, r²SCAN single point with electric field gradients (4 atoms, 18,050 k-points): 10 s on 16 vCPUs (AMD EPYC).", "Our DFT code, r²SCAN single point with electric field gradients (4 atoms, 7,056 k-points): 16 s on 4 vCPUs (AMD EPYC).", "Our DFT code, r²SCAN single point (4 atoms, 3,630 k-points): 13 s on 4 vCPUs (AMD EPYC).", "Together these used 4.6 vCPU-minutes."]}}